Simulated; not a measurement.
{"formula": "Ba2SeS", "space_group": "I4_1/amd", "property": "spin–orbit splittings at the band edges", "method": {"name": "r²SCAN with spin–orbit coupling", "program": "dft", "known_error": "In our tests on 11 semiconductors with no atom heavier than tellurium, r²SCAN's split-off energies were typically 5% under the measured ones (in Carrier and Wei, arXiv:cond-mat/0403409), while its gaps are usually too narrow, and its spin splittings have had only one test against measurement (Sakano et al., arXiv:1205.3005)."}, "notes": ["The bands, and so the gap, were made self-consistent with spin–orbit coupling, with no atom moved.", "The crystal has an inversion, which with time reversal keeps every level twofold, so no band's spins are split.", "The remaining notes are on the crystal's structure and ground state.", "The gap in r²SCAN+rVV10 is typically 20 to 30% too narrow, by our tests."], "caution": "Some of these results are doubtful; see the notes after them.", "structure": {"origin_choice": 2, "cell": {"a": 6.506, "c": 12.989}, "sites": [["Ba", "8e", 0, 0.25, 0.1301], ["Se", "4a", 0, 0.75, 0.125], ["S", "4b", 0, 0.25, 0.375]], "relaxed_in": "r²SCAN+rVV10", "starting_structure": "a calculated one from the Alexandria database"}, "values": {"r²SCAN_gap_without_the_coupling_eV": 2.43, "r²SCAN_gap_with_the_coupling_eV": 2.33, "valence_top_at": "Γ", "conduction_bottom_at": "Γ", "valence_spin_splitting_meV": 0, "valence_spin_splitting_coefficient_α_eV_Å": 0, "conduction_spin_splitting_meV": 0, "conduction_spin_splitting_coefficient_α_eV_Å": 0}, "ground_state": {"method": "r²SCAN+rVV10", "program": "dft", "energy_above_hull_meV_per_atom": 7, "magnetic_order": "none"}, "notes_on_the_results": {"notes": ["Without the coupling, the valence edge at Γ has three levels within 11 meV. With it, the second pair of levels there lies 2.7 meV lower than the first, and the third 146 meV lower. The closest fit to one threefold level has a split-off energy of 144 meV. That doesn't count as a value, since without the coupling another level lies only 161 meV beyond them, and may be among those pairs.", "Without the coupling, the conduction edge isn't a threefold level that lies clear of the other bands, so it gets no split-off energy."]}, "run_times": {"this_property": ["r²SCAN single point, 2 runs (8 atoms): 6 s (32 k-points) and 10 s (147 k-points) on 4 vCPUs (AMD EPYC).", "r²SCAN single point with band energies, 2 runs (8 atoms, 32 k-points): 7 s (bands at 6 k-points) and 12 s (bands at 39 k-points) on 4 vCPUs (AMD EPYC).", "r²SCAN+SOC single point with band energies (8 atoms, 32 k-points, with a search for the band edges over many further k-points): 11 s on 16 vCPUs (AMD EPYC).", "Together these used 5.3 vCPU-minutes."]}}